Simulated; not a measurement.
{"formula": "Cs3InO3", "space_group": "P2_1/c", "property": "orbital make-up of the electronic states", "method": {"name": "r²SCAN+rVV10, with Löwdin's projections of the states", "program": "our DFT code", "known_error": "In our tests on 61 crystals, our DFT code and VASP agreed within 0.05 eV on a centre and 1 point on a share nine times in ten, but another choice of orbitals often changes a share by 10 to 60% of itself, and typically moves a centre by 0.1 eV, or by 0.3 for an early metal's d and 0.7 for a metal's p."}, "notes": ["Our DFT code projects the states on free atoms' orbitals, made orthogonal by Löwdin's method, and our own script averages over energy, so counts and shares are approximate.", "A shell's centre is the mean energy of the middle 80% of its filled states, over all its element's atoms, and its marks are the means around their 10% and 90% points. Its count includes its share of the bonds, so a formally empty shell has one too.", "What a shell has below the lowest energy that is counted, as in the 2s bands of N, O and F, is left out, so its count can be short.", "Energies are from the valence-band top, and states are counted down to −12 eV, or −17 for Cs 5p and In 5s. A shell may have gaps between its marks, so its centre is a mean and needn't be a level. Weight in a distant band can pull a mark far out, and the centre too.", "The shares of the highest filled and the lowest empty state are means over any states that are degenerate with them. Those within 0.3 eV can differ, since a flatter band nearby can outweigh that state.", "The empty d shell of Cs isn't projected on, so the other atoms' shares take in part of that weight.", "These states are calculated without spin–orbit coupling, which would split Cs 5p and In 5p.", "The remaining notes are on the crystal's structure and ground state.", "The gap in r²SCAN+rVV10 is typically 20 to 30% too narrow, by our tests."], "caution": "Some of these results are doubtful; see the notes after them.", "values": {"filled_shells": {"Cs 5p": {"electrons_per_atom": 5.9, "centre_eV": -7.67, "lower_mark_eV": -8.5, "upper_mark_eV": -7.0}, "In 5s": {"electrons_per_atom": 0.7, "centre_eV": -4.3, "lower_mark_eV": -13.2, "upper_mark_eV": -3.1}, "In 5p": {"electrons_per_atom": 0.9, "centre_eV": -1.95, "lower_mark_eV": -6.3, "upper_mark_eV": -0.9}, "O 2p": {"electrons_per_atom": 5.2, "centre_eV": -0.82, "lower_mark_eV": -2.8, "upper_mark_eV": -0.1}}, "shares_within_0.3_eV_of_the_valence_band_top_percent": {"O 2p": 92, "the rest": 7}, "shares_within_0.3_eV_of_the_conduction_band_bottom_percent": {"O 2p": 14, "In 5s": 9, "the rest": 76}, "shares_of_the_highest_filled_state_percent": {"O 2p": 93, "the rest": 6}, "shares_of_the_lowest_empty_state_percent": {"O 2p": 12, "In 5s": 8, "the rest": 80}}, "structure": {"cell": {"a": 8.149, "b": 7.226, "c": 11.713, "beta": 95.13}, "sites": [["Cs", "4e", 0.045, 0.1184, 0.1558], ["Cs", "4e", 0.3524, 0.1709, 0.9294], ["Cs", "4e", 0.3751, 0.6789, 0.8063], ["In", "4e", 0.1565, 0.5833, 0.0676], ["O", "4e", 0.0991, 0.0528, 0.4077], ["O", "4e", 0.2497, 0.6596, 0.5412], ["O", "4e", 0.2901, 0.0617, 0.6928]], "relaxed_in": "r²SCAN+rVV10", "starting_structure": "a calculated one from the Materials Project"}, "ground_state": {"method": "r²SCAN+rVV10", "program": "our DFT code", "energy_above_hull_meV_per_atom": 0, "magnetic_order": "none"}, "notes_on_the_results": {"notes": ["The highest energy at which Cs 5p holds most of the states is −6.86 eV, and the next band begins 2.90 eV above that.", "The rest of the states lies in shells that aren't named, such as most elements' outer s, or in no orbital, as between the atoms. At the conduction-band bottom it is so large that the named shells are a poor description. Most metals' empty p shells aren't projected on, so their neighbours' counts and shares take in part of that weight.", "The remaining notes are on the crystal's structure and ground state.", "An estimate puts this formula's other structure higher. It rests on a stored DFT result in ABINIT's r²SCAN, shifted by a fit to the scale of our DFT code's r²SCAN+rVV10. Only the shift depends on a structure that a learned potential relaxed."]}, "run_times": {"this_property": ["Our DFT code, r²SCAN+rVV10 single point with density of states (28 atoms, 36 k-points, 280-point k-mesh for the density of states): 1.7 min on 16 vCPUs (AMD EPYC)."]}}